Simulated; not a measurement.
{"formula": "PbZrCl6", "space_group": "C2/m", "property": "effective masses", "method": {"name": "r²SCAN+rVV10 without spin–orbit coupling or phonons, as the bare bands' conductivity masses, averaged over each edge's carriers at 300 K", "program": "The DFT code and BoltzTraP2 26.3.1", "known_error": "Without spin–orbit coupling, masses in compounds of Tl, Pb, Bi, Po or At can be far off, and in our tests on two lead chalcogenides were about four times the measured ones or more."}, "notes": ["A carrier's mass is the harmonic mean over directions.", "The distance to the next band is the least at one k-point, among the states within 0.1 eV of the edge.", "Spin–orbit coupling on its heavy atoms can change the masses markedly.", "Coordinates of k are in the reciprocal axes of the conventional cell.", "The remaining notes are on the crystal's structure and ground state.", "The gap of a halide in r²SCAN+rVV10 is typically 25 to 35% too narrow, by our tests.", "With spin–orbit coupling a gap in r²SCAN+rVV10 is usually too narrow, so it needn't be nearer the real one than the gap without."], "structure": {"cell": {"a": 6.787, "b": 10.642, "c": 6.548, "beta": 105.49}, "sites": [["Pb", "2a", 0, 0, 0], ["Zr", "2d", 0, 0.5, 0.5], ["Cl", "4i", 0.2423, 0, 0.7021], ["Cl", "8j", 0.1977, 0.3358, 0.7375]], "relaxed_in": "r²SCAN+rVV10", "starting_structure": "a calculated one from the Alexandria database"}, "values": {"electron_mass_mₑ": 2.2, "electron_masses_by_direction_mₑ": {"at 4° from [101]": 0.91, "at 6° from [10−1]": 4.8, "along b": 12}, "electron_mass_within_layers_mₑ": 1.5, "electron_density_of_states_mass_mₑ": 4.0, "effective_density_of_conduction_states_at_300_K_per_cm3": 2e+20, "conduction_bottom_at": "zone-boundary point k = (0, 1, 0.5)", "distance_to_the_next_conduction_band_eV": 0.03, "hole_mass_mₑ": 0.75, "hole_masses_by_direction_mₑ": {"along [101]": 0.41, "along [10−1]": 0.66, "along b": 22}, "hole_mass_within_layers_mₑ": 0.5, "hole_density_of_states_mass_mₑ": 2.1, "effective_density_of_valence_states_at_300_K_per_cm3": 7.5e+19, "valence_top_at": "zone-boundary point k = (0.5, 0.5, 0)", "distance_to_the_next_valence_band_eV": 0.4}, "ground_state": {"method": "r²SCAN+rVV10", "program": "dft", "energy_above_hull_meV_per_atom": 30, "magnetic_order": "none"}, "run_times": {"this_property": ["r²SCAN+rVV10 single point with band energies, 5 runs (8 atoms, 45 k-points): from 5 s (bands at 72 k-points) to 10 s (bands at 273 k-points) on 16 vCPUs, summing to 40 s.", "r²SCAN+rVV10 single point with band energies (8 atoms, 45 k-points, bands at 33 k-points): 10 s on 4 vCPUs (Intel Xeon).", "BoltzTraP2, band interpolation and Boltzmann transport (8 atoms, 5 bands, 600 irreducible k-points): 18 s on 4 vCPUs (AMD EPYC).", "Together these used 13 vCPU-minutes."]}}